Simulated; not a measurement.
{"formula": "Li3Pb2PaSe6", "space_group": "C2/m", "property": "band gap", "method": {"name": "HSE06, without phonons or spin–orbit coupling, but for the values that name the coupling", "program": "dft", "known_error": "In our three tests on gaps that end in an empty f level, HSE06 without spin–orbit coupling lay 0 to 1.1 eV above the measured optical gap."}, "notes": ["The change that spin–orbit coupling makes to the gap is from HSE06 made self-consistent with it.", "Coordinates of k are in the reciprocal axes of the conventional cell.", "The remaining notes are on the crystal's structure and ground state.", "Few compounds of Pa have been made, so a missing competing phase is likelier than usual."], "structure": {"cell": {"a": 7.272, "b": 12.708, "c": 6.823, "beta": 110.58}, "sites": [["Li", "2a", 0, 0, 0], ["Li", "4g", 0, 0.3437, 0], ["Pb", "4h", 0, 0.1691, 0.5], ["Pa", "2d", 0, 0.5, 0.5], ["Se", "4i", 0.2729, 0, 0.752], ["Se", "8j", 0.2395, 0.3471, 0.7632]], "relaxed_in": "r²SCAN+rVV10", "starting_structure": "a calculated one from the Alexandria database"}, "values": {"band_gap_eV": 1.97, "gap_type": "indirect", "valence_top_at": "zone-boundary point k = (0, 1, 0)", "conduction_bottom_at": "zone-boundary point k = (0, 1, 0.5)", "least_direct_gap_eV": 2.08, "least_direct_gap_at": "zone-boundary point k = (0, 1, 0)", "band_gap_with_spin_orbit_eV": 1.83, "least_direct_gap_with_spin_orbit_eV": 1.9}, "ground_state": {"method": "r²SCAN+rVV10", "program": "dft", "energy_above_hull_meV_per_atom": 11, "band_gap_eV": 1.25, "band_gap_with_spin_orbit_eV": 1.09, "magnetic_order": "none"}, "run_times": {"this_property": ["HSE06 single point with band energies, 2 runs (12 atoms): 1.9 min (18 k-points, bands at 3 k-points) and 2.6 min (60 k-points, bands at 6 k-points) on 16 vCPUs.", "HSE06+SOC single point with band energies (12 atoms, 18 k-points, bands at 3 k-points): 4.3 min on 32 vCPUs (Intel Xeon).", "Together these used 3.5 vCPU-hours."]}}